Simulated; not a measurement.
{"formula": "C9H13N5O3", "space_group": "P-1", "property": "refractive index and optical absorption", "method": {"name": "r²SCAN+rVV10 by independent particles, moved to HSE06's gap, without excitons, local fields, phonons or spin–orbit coupling", "program": "dft", "known_error": "In our tests on three crystals of molecules or rare-gas atoms the refractive index was 6 to 9% too high, partly because their relaxed cells are denser than the measured ones."}, "notes": ["Local fields, which are strong in a molecule or a molecular ion, would lower the index most along its bonds, and can halve the birefringence, though they hardly changed a carbonate's.", "The onsets rest on HSE06's gap, which is too narrow in such crystals, and leave out excitons, which lower a real edge and so take back much of that error, or reverse it. In our two tests, that gap lay 0.3 and 0.4 eV above the measured edge of absorption.", "Coordinates of k are in the reciprocal axes of the conventional cell.", "The remaining notes are on the crystal's structure and ground state.", "In a crystal of molecules, the gap in r²SCAN+rVV10 was typically 35 to 45% narrower than by G₀W₀ in our tests."], "caution": "Some of these results are doubtful; see the notes after them.", "values": {"refractive_index_at_long_wavelengths": 1.72, "electronic_permittivity": 2.96, "refractive_index_at_589_nm": 1.76, "refractive_index_at_589_nm_by_polarisation": {"at 31° from a": 1.49, "at 36° from c": 1.84, "at 54° from c": 1.92}, "birefringence_at_long_wavelengths": 0.374, "birefringence_at_589_nm": 0.425, "abbe_number": 25, "onset_of_direct_absorption_at_1_per_μm_eV": 4.25, "onset_above_band_gap_eV": 0.06, "onset_of_direct_absorption_at_10_per_μm_eV": 4.35, "direct_absorption_at_589_nm_per_μm": 0, "efficiency_of_an_ideal_solar_cell_0.5_μm_thick_by_direct_absorption_percent": 0.0}, "structure": {"cell": {"a": 7.31, "b": 8.296, "c": 8.886, "alpha": 89.92, "beta": 92.26, "gamma": 109.05}, "sites": [["C", "2i", 0.0868, 0.3304, 0.0219], ["C", "2i", 0.1047, 0.3597, 0.7572], ["C", "2i", 0.134, 0.3653, 0.2585], ["C", "2i", 0.1571, 0.8771, 0.1408], ["C", "2i", 0.2388, 0.4803, 0.045], ["C", "2i", 0.2465, 0.0029, 0.5428], ["C", "2i", 0.3335, 0.5836, 0.9256], ["C", "2i", 0.3411, 0.6011, 0.6492], ["C", "2i", 0.3618, 0.1172, 0.6671], ["H", "2i", 0.121, 0.3496, 0.3791], ["H", "2i", 0.1218, 0.9948, 0.129], ["H", "2i", 0.1069, 0.9199, 0.5779], ["H", "2i", 0.2175, 0.8715, 0.2534], ["H", "2i", 0.2047, 0.9605, 0.8257], ["H", "2i", 0.2257, 0.0809, 0.4492], ["H", "2i", 0.2281, 0.6287, 0.5808], ["H", "2i", 0.2615, 0.8723, 0.0582], ["H", "2i", 0.3276, 0.9225, 0.5032], ["H", "2i", 0.3659, 0.6038, 0.2574], ["H", "2i", 0.3934, 0.1426, 0.8957], ["H", "2i", 0.4023, 0.5224, 0.5831], ["H", "2i", 0.453, 0.7184, 0.6845], ["O", "2i", 0.0498, 0.3103, 0.6282], ["O", "2i", 0.4652, 0.722, 0.9375], ["O", "2i", 0.502, 0.7521, 0.3637], ["N", "2i", 0.0204, 0.2577, 0.1543], ["N", "2i", 0.0156, 0.2721, 0.881], ["N", "2i", 0.266, 0.4998, 0.1984], ["N", "2i", 0.2595, 0.5099, 0.7845], ["N", "2i", 0.3148, 0.0709, 0.8076]], "relaxed_in": "r²SCAN+rVV10", "starting_structure": "a measured one from the Crystallography Open Database"}, "ground_state": {"method": "r²SCAN+rVV10", "program": "dft", "energy_above_hull_meV_per_atom": 132, "magnetic_order": "none"}, "notes_on_the_results": {"notes": ["Every transition is moved up by 0.78 eV, which makes the least direct gap 4.20 eV, as in HSE06. That is also its band gap, to within 0.02 eV.", "The transition across r²SCAN+rVV10's least direct gap, at the zone-boundary point k = (0.5, −0.5, 0), is forbidden or nearly so: its Kane energy 2|p|²/m is under 0.01 eV. The first transition at that point whose mean Kane energy is 1 eV or more lies 0.48 eV higher.", "Some polarisation reaches 1 per μm at 4.23 eV, but from 5.05 to 5.21 eV none does, and only at 5.64 eV do they all. The first polarisation lies at 53° from b and the last at 22° from a, 80° apart. In between, the strongest absorption falls back to 0.00 per μm, at 5.12 eV.", "Up to 11 eV, the mean ε₂, smoothed by 0.1 eV, has peaks of 2.3 at 4.7 eV, 3.1 at 5.8 eV, 2.5 at 7.2 eV and 1.6 at 9.4 eV.", "A weaker band lies below the main absorption, and the onset at 1 per μm may be either's.", "The remaining notes are on the crystal's structure and ground state.", "Its volume ends 5% smaller than in the measured structure from which it began. The calculation leaves out thermal and zero-point expansion."]}, "run_times": {"this_property": ["HSE06 single point with band energies (60 atoms, 12 k-points, bands at 6 k-points): 28 s on 16 vCPUs (AMD EPYC).", "r²SCAN+rVV10 single point with independent-particle optics (60 atoms, 36 k-points, 225 bands, k·p interpolation between the k-points): 32 s on 16 vCPUs (AMD EPYC).", "r²SCAN+rVV10 single point with independent-particle optics (60 atoms, 36 k-points, 1 k-point for the optics, 81 empty bands): 28 s on 16 vCPUs (AMD EPYC).", "Together these used 23 vCPU-minutes."]}}